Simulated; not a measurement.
{"formula": "FeF3", "space_group": "R-3c", "property": "magnetocrystalline anisotropy and orbital moments", "method": {"name": "r²SCAN with spin–orbit coupling, in the projected form, by second variation, without the spins' canting", "program": "dft", "known_error": "On insulators with first-row d³ or high-spin d⁵ ions in our tests, it missed the measured anisotropy by up to 0.35 meV per magnetic atom. On eight of those in the DFT code, second variation missed by up to 0.13 meV, which was half of that crystal's measured value, and gave the wrong sign for one with a tiny anisotropy. r²SCAN has no unique form for spins that can tilt. On 60 random magnets with small cells, in the DFT code but with older PAW data and coarser k-meshes, the spin–orbit part in its multicollinear form, which we trust less, differed from the projected form's by a median of 21%, and had the other sign for 6."}, "notes": ["In the calculated order, spins are opposed in all of the Fe–Fe pairs at 3.72 Å and in none at 5.15 Å. The real crystal's pattern can be another.", "Spin–orbit coupling is added to the collinear state by second variation. In r²SCAN the spin moments within atomic spheres are Fe ±4.00 μB. This calculation leaves out the U, so its moments and gap differ from the ground state's. Without spin–orbit coupling, and on a rough k-mesh, the gap is about 3.1 eV.", "The anisotropy is for 0 K, and includes the dipolar energy. We haven't tested the orbital moments against measurements.", "The remaining notes are on the crystal's structure and ground state.", "In our tests on five chlorides and bromides, the gap in r²SCAN with a U was up to 1.5 eV too narrow. We have tested no fluoride, whose gap may be several eV too narrow.", "r²SCAN+U can choose the wrong magnetic order, or give one to a crystal that really has none."], "caution": "Some of these results are doubtful; see the notes after them.", "values": {"anisotropy_constant_MJ_per_m3": -0.0089, "anisotropy_energy_meV_per_magnetic_atom": -0.0029, "easy_plane_at_right_angles_to": "c", "direction_is_clear_of_the_known_error": false, "orbital_moments_μB": {"spins along c": {"Fe": 0.012}, "spins along a": {"Fe": 0.012}}}, "structure": {"cell": {"a": 5.147, "c": 13.417}, "sites": [["Fe", "6b", 0, 0, 0], ["F", "18e", 0.3977, 0, 0.25]], "relaxed_in": "r²SCAN+U (U = 2.5 eV on Fe)", "starting_structure": "a measured one from the Crystallography Open Database"}, "measured": ["The measured direction of the moments is in the basal plane (quoted by Napijalo et al., 1976).", "A measured direction is that of the real order, which may not be the calculated one, and can change with temperature."], "ground_state": {"method": "r²SCAN+U", "program": "dft", "energy_above_hull_meV_per_atom": 0, "magnetic_order": "antiferromagnetic"}, "notes_on_the_results": {"notes": ["The spins come out lying in the plane at right angles to c. Along c they cost 0.0029 meV per magnetic atom more, so K = −0.0089 MJ/m³, to within about 0.0002 from the k-points and their smearing. K is less than semilocal functionals usually miss by in an insulator, so which direction is easier isn't settled.", "In meV per magnetic atom, the energy along a less that along c is made of +0.0039 from spin–orbit coupling in second variation and −0.0068 from the dipolar fields between the atoms (without a sample's shape). Half the change in each element's spin–orbit energy is Fe +0.0059, F −0.0019. That splits what two elements cause together equally between them, and would add up to the first part if second order were exact.", "Orbital moments are means over a site's atoms, projected on orthogonalised (Löwdin) atomic orbitals, in second variation, and positive where parallel to the atom's spin.", "The dipolar part is summed over the spin density of the run without spin–orbit coupling. It leaves out each atom's field on itself, taking an atom to be all the points that lie nearest to it. With touching spheres as the atoms, it would be −0.0069 meV per magnetic atom, in place of −0.0068.", "In its projected form, r²SCAN sees the spin density only along the direction that is being tested, so a tilt of the spins away from that direction has no exchange field. Symmetry lets the spins cant when they lie along some of these directions. The projected form leaves out the energy of that canting, which can exceed the whole anisotropy, and reverse its sign. Second variation in the multicollinear form, which includes canting but can also give an ion a false anisotropy, above all one of spin ½, would make the whole energy along a less that along c −0.0087 meV per magnetic atom, in place of −0.0029.", "The finest k-mesh has 864 points, with a smearing of 0.05 eV. The directions are compared by their free energies at that smearing. The PAW data and the cutoff, of 627 eV, are the defaults of the DFT code."]}, "run_times": {"this_property": ["r²SCAN single point (8 atoms, 108 k-points, spin-polarised): 6 s on 4 vCPUs (Intel Xeon).", "NumPy and SciPy, dipolar sum over the spin density: 4 s on 4 vCPUs (Intel Xeon).", "r²SCAN single point with force-theorem magnetic anisotropy, continued from the converged state, 2 runs (8 atoms, 108 k-points, 864-point k-mesh for the non-self-consistent bands, spin-polarised): 58 to 65 s each on 4 vCPUs (Intel Xeon).", "Together these used 8.9 vCPU-minutes."]}}